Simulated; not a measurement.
{"formula": "ZnGa2TeO6", "space_group": "C2/c", "property": "elastic stiffness", "method": {"name": "r²SCAN, from the stresses under strains of about 1% with the atoms relaxed, at 0 K", "program": "dft", "known_error": "In our tests of r²SCAN on semiconductors and insulators without moments, the bulk modulus was typically 6% from the measured one (167 crystals), and the shear modulus 4%, mostly too high (57)."}, "notes": ["The constants are the independent ones, in Voigt's notation, with x along a and y in the plane of a and b.", "The first three moduli are a polycrystal's, as Hill's means of Reuss's and Voigt's bounds, and they give the sound speeds and the Debye temperature. The hydrostatic bulk modulus is a single crystal's, in the limit of zero pressure. The minimum conductivity is Cahill's estimate of what vibrations alone would carry in the same solid fully disordered, at high temperature, and isn't the crystal's.", "An elastically stable crystal can still have unstable vibrations.", "The values leave out spin–orbit coupling.", "The remaining notes are on the crystal's structure and ground state.", "The gap in r²SCAN is typically 20 to 30% too narrow, by our tests."], "values": {"bulk_modulus_GPa": 110, "shear_modulus_GPa": 46.6, "young_modulus_GPa": 123, "poisson_ratio": 0.31, "elastically_stable": true, "elastic_constants_GPa": {"C11": 187, "C12": 96.6, "C13": 85.3, "C22": 143, "C23": 61.6, "C33": 205, "C44": 59.4, "C55": 50.5, "C66": 39.3, "C15": -3.2, "C25": 17.2, "C35": 11.2, "C46": 5.5}, "density_g_per_cm3": 5.9, "hydrostatic_bulk_modulus_GPa": 107, "bulk_modulus_bounds_GPa": [107, 113], "shear_modulus_bounds_GPa": [44.1, 49.2], "universal_anisotropy_index": 0.65, "bulk_over_shear_modulus": 2.36, "young_moduli_along_x_y_z_GPa": [105, 84.5, 161], "linear_compressibilities_along_x_y_z_per_TPa": [1.33, 5.14, 2.91], "longitudinal_sound_speed_km_per_s": 5.41, "transverse_sound_speed_km_per_s": 2.81, "mean_sound_speed_km_per_s": 3.15, "debye_temperature_K": 409, "minimum_lattice_thermal_conductivity_W_per_m_K": 1.2}, "structure": {"cell": {"a": 10.358, "b": 8.612, "c": 5.555, "beta": 103.03}, "sites": [["Zn", "4e", 0, 0.0953, 0.25], ["Ga", "8f", 0.211, 0.4021, 0.2617], ["Te", "4e", 0, 0.7188, 0.25], ["O", "8f", 0.1011, 0.1081, 0.6454], ["O", "8f", 0.1172, 0.235, 0.1015], ["O", "8f", 0.1638, 0.4317, 0.5545]], "relaxed_in": "r²SCAN", "starting_structure": "a calculated one from the Alexandria database"}, "ground_state": {"method": "r²SCAN", "program": "dft", "energy_above_hull_meV_per_atom": 72, "magnetic_order": "none"}, "run_times": {"this_property": ["r²SCAN relaxation in a fixed cell for the elastic constants, 9 runs (20 atoms, 90 k-points): from 7 s (1 step) to 31 s (7 steps) on 16 vCPUs (AMD EPYC), summing to 3.0 min."]}}